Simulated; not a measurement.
{"formula": "Y3Bi2S", "space_group": "P-3m1", "property": "relaxed structure and formation energy", "method": {"name": "r²SCAN+rVV10", "program": "our DFT code"}, "notes": ["A learned potential took the relaxation's first steps, and DFT finished it. No distortion of lower symmetry was looked for, except any that an order of spins or orbitals brings, so the crystal may be unstable against one.", "The values with spin–orbit coupling rest on a further run, with no atom moved. All the others leave it out. In our tests on six compounds, our DFT code and VASP differed by 0.01 eV per atom on average in the coupling's effect on the formation energy.", "The hull is built from a list of measured and predicted phases of these elements, in the same method. Most of those were relaxed by a learned potential and then loosely by DFT, which in a few left the potential's cell as it was.", "In our tests the cohesive energies of 22 transition metals missed by 0.4 eV per atom on average, and a compound carries its elements' errors in proportion.", "Without spin–orbit coupling, which lowers free atoms of Tl, Pb, Bi and Po, the cohesive energy is too high.", "The states at the Fermi level are averaged over about 0.1 eV.", "A label such as Y1 counts that element's sites, in the structure's order.", "The formation energy is relative to hcp Y (ferromagnetic in r²SCAN+rVV10, unlike the real metal; the moments lower that metal by about 40 meV per Y atom), rhombohedral Bi and orthorhombic S₈.", "Our list of phases has no other structure of this formula, so none was compared."], "values": {"formation_energy_eV_per_atom": -1.462, "energy_above_hull_meV_per_atom": 68, "cohesive_energy_eV_per_atom": 5.0, "band_gap_eV": 0.0, "states_at_fermi_level_per_eV_per_atom": 0.3, "unenhanced_sommerfeld_coefficient_mJ_per_K2_per_mol_of_atoms": 0.7, "density_g_per_cm3": 7.22, "volume_Å3_per_atom": 27.47, "magnetic_order": "none", "formation_energy_with_spin_orbit_eV_per_atom": -1.449, "band_gap_with_spin_orbit_eV": 0.0, "states_at_fermi_level_with_spin_orbit_per_eV_per_atom": 0.32, "dimensions_of_bonding": 3, "is_polar": false, "nearest_neighbours_Å": {"Y–S": 2.87, "Y–Bi": 3.1}, "neighbours": {"Y1": "6 Bi at 3.10 Å [octahedron, angles 87 to 93°]", "Y2": "3 S at 2.87 Å and 3 Bi at 3.10 Å", "Bi": "6 Y at 3.10 Å [octahedron, angles 87 to 93°]", "S": "6 Y at 2.87 Å [SY₆ octahedron, angles 84 to 96°]"}, "shortest_distances_of_other_pairs_Å": {"Y–Y": 3.85}, "lowest_mixture_of_other_formulas": [{"formula": "YBi", "space_group": "Fm-3m", "share_of_atoms": 0.667, "formation_energy_eV_per_atom": -1.141, "structure_is_from": "the Materials Project"}, {"formula": "YS", "space_group": "Fm-3m", "share_of_atoms": 0.333, "formation_energy_eV_per_atom": -2.308, "structure_is_from": "the Materials Project"}], "energy_above_that_mixture_meV_per_atom": 68}, "structure": {"cell": {"a": 4.258, "c": 10.495}, "sites": [["Y", "1a", 0, 0, 0], ["Y", "2d", "1/3", "2/3", 0.359], ["Bi", "2d", "1/3", "2/3", 0.8207], ["S", "1b", 0, 0, 0.5]], "relaxed_in": "r²SCAN+rVV10", "before_relaxation": {"source": "a calculated one from the Open Quantum Materials Database", "space_group": "P-3m1", "cell": {"a": 4.286, "c": 10.555}, "sites": [["Y", "1a", 0, 0, 0], ["Y", "2d", "1/3", "2/3", 0.3614], ["Bi", "2d", "1/3", "2/3", 0.8201], ["S", "1b", 0, 0, 0.5]]}}, "notes_on_the_results": {"notes": ["Through its 3 S, Y2 shares edges with 3 Y, and corners with 9 Y (Y–S–Y 96 to 180°). That count leaves out Bi.", "No lower state came from starting with parallel spins."], "on_the_method": {"known_error": "On compounds with a large volume per atom in our tests, it missed measured formation enthalpies by 0.06 eV per atom and volumes by 1.7% on average. Its competing phases and elements may have used any of our builds. Put on one zero, their energies agreed within 0.13 meV per atom in nine of ten, but about one magnetic run in fifty ended in another state."}}, "run_times": {"relaxation_and_ground_state": ["The learned potential PET-MAD, first guess at the structure, which DFT may not use (6 atoms): 13 s on 4 vCPUs (Intel Xeon).", "Our DFT code, r²SCAN+rVV10 single point, 5 runs (6 atoms): from 7 s (243 k-points, spin-polarised, light settings) to 12 s (81 k-points, spin-polarised) on 4 vCPUs (AMD EPYC), summing to 47 s.", "Our DFT code, r²SCAN+rVV10 relaxation (6 atoms, 243 k-points, 4 steps): 8 s on 16 vCPUs (AMD EPYC).", "Our DFT code, r²SCAN+rVV10 single point with band energies (6 atoms, 243 k-points, bands at 192 k-points): 7 s on 16 vCPUs (AMD EPYC).", "Our DFT code, r²SCAN+rVV10 single point with density of states (6 atoms, 144 k-points, 1,152-point k-mesh for the density of states): 10 s on 4 vCPUs (AMD EPYC).", "Our DFT code, r²SCAN+rVV10+SOC single point with density of states (6 atoms, 144 k-points, 1,152-point k-mesh for the density of states): 14 s on 16 vCPUs (AMD EPYC).", "Together these used 12 vCPU-minutes."]}}